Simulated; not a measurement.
{"formula": "GaAm3O6", "space_group": "Cmc2_1", "property": "electric field gradients and quadrupole couplings", "method": {"name": "r²SCAN", "program": "dft", "known_error": "In our tests on 74 crystals, none a known magnet or with a U, 83 quadrupole couplings lay typically 10% from the measured ones, but small ones can be far off, and in four salts with nearly degenerate d orbitals Fe's Mössbauer splittings were mostly 1.6 to 3 times too large."}, "notes": ["The gradients are for atoms at rest. Vzz is the tensor's principal value of largest size. A coupling is the size of eQVzz/h, for the isotope's tabulated quadrupole moment Q (Stone, IAEA, INDC(NDS)-0833, 2021). A site's number counts its element's sites in the structure's order.", "Spin–orbit coupling is left out, which can move the gradients at and beside Am. In our tests it moved some heavy elements' by next to nothing, and Bi's in Bi₂Se₃ by over half.", "The gradients are those of the magnetic state, whose order, uneven filling of the orbitals or slight distortion can give a site a gradient or an asymmetry that the structure's symmetry forbids. Where it makes a site's atoms differ, the largest is given. An NQR line leaves out the hyperfine field of that order, which would split it.", "The remaining notes are on the crystal's structure and ground state.", "Nearly all the compounds of Am from which the hull is built are copies of like elements' compounds, so a missing competing phase is likelier than usual.", "A partly filled 5f shell has several states in r²SCAN, and a calculation can end in one that is up to 0.1 eV per atom above the lowest, with another gap and another ranking of the magnetic orders. In our tests against measurement, r²SCAN bound trivalent americium too weakly, by about 0.8 eV for each Am atom, and tetravalent by 0.4. So it can make americium divalent where it really isn't.", "The ground state's moments on americium are the spins alone, without the orbital moments that spin–orbit coupling brings. In trivalent americium, the usual kind, the orbital moment cancels the spin, so americium may really have no moment.", "r²SCAN puts the filled 5f levels of americium too high and the empty ones too low, so the real gap may be much wider than r²SCAN's, as it was by 1.5 to 2 eV in our tests of three dioxides.", "The ground state's two gaps alone don't show whether spin–orbit coupling has inverted the bands.", "With spin–orbit coupling a gap in r²SCAN is usually too narrow, unless the bands are inverted, so it needn't be nearer the real one than the gap without.", "r²SCAN can choose the wrong magnetic order, or give one to a crystal that really has none."], "caution": "Some of these results are doubtful; see the notes after them.", "structure": {"cell": {"a": 9.13, "b": 11.497, "c": 5.555}, "sites": [["Ga", "4a", 0, 0.1911, 0], ["Am", "4a", 0, 0.3938, 0.4239], ["Am", "8b", 0.1927, 0.1058, 0.4622], ["O", "4a", 0, 0.0417, 0.1289], ["O", "4a", 0, 0.2141, 0.6733], ["O", "8b", 0.1525, 0.262, 0.1724], ["O", "8b", 0.1591, 0.4848, 0.6948]], "relaxed_in": "r²SCAN", "starting_structure": "a guess, made by putting other elements into another crystal's structure, with its cell estimated from like compounds, by learned potentials and a fit to DFT's volumes"}, "values": {"sites": {"Ga": {"Vzz_1e21_V_per_m2": -4.64, "asymmetry": 0.83, "Vzz_axis": "towards a neighbouring O", "isotope": "69Ga", "quadrupole_coupling_size_MHz": 19.2, "highest_NQR_line_MHz": 10.6}, "Am1": {"Vzz_1e21_V_per_m2": null}, "Am2": {"Vzz_1e21_V_per_m2": null}, "O1": {"Vzz_1e21_V_per_m2": 4.54, "asymmetry": 0.4, "isotope": "17O", "quadrupole_coupling_size_MHz": 2.81, "highest_NQR_line_MHz": 0.818}, "O2": {"Vzz_1e21_V_per_m2": 6.74, "asymmetry": 0.18, "isotope": "17O", "quadrupole_coupling_size_MHz": 4.17, "highest_NQR_line_MHz": 1.24}, "O3": {"Vzz_1e21_V_per_m2": 4.58, "asymmetry": 0.14, "isotope": "17O", "quadrupole_coupling_size_MHz": 2.83, "highest_NQR_line_MHz": 0.846}, "O4": {"Vzz_1e21_V_per_m2": 0.66, "asymmetry": 0.66, "isotope": "17O", "quadrupole_coupling_size_MHz": 0.407, "highest_NQR_line_MHz": 0.114}}}, "ground_state": {"method": "r²SCAN", "program": "dft", "energy_above_hull_meV_per_atom": 0, "magnetic_order": "ferromagnetic"}, "notes_on_the_results": {"notes": ["In 10²¹ V/m², Vzz comes out as +11.7 (asymmetry 0.58) at Am1 and −21.2 (asymmetry 0.67) at Am2. That isn't given as a value, since the f shell may be partly filled, and this calculation can't be relied on for which of its orbitals are filled.", "By Löwdin's projections, Ga's p orbital along the axis of Vzz holds 0.46 electrons, and the two across it 0.42 each on average. These counts move charge from anions to cations, so they compare only between sites with like neighbours, and to about 0.03 electron. In our tests an imbalance of under 0.2 electron followed the gradient poorly.", "Where the asymmetry is near 1, Vzz's sign and axis say little."]}, "run_times": {"this_property": ["r²SCAN single point with electric field gradients (20 atoms, 128 k-points, spin-polarised): 1.7 min on 16 vCPUs (Intel Xeon).", "r²SCAN single point (20 atoms, 128 k-points, spin-polarised): 2.5 min on 16 vCPUs (Intel Xeon).", "Together these used 68 vCPU-minutes."]}}